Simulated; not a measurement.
{"formula": "KPbHF6", "space_group": "P1", "property": "Bader charges", "method": {"name": "r²SCAN, with Bader's analysis of the density", "program": "our DFT code", "known_error": "In our tests on over 100 crystals, our DFT code's and VASP's mean charges of an element differed by 0.01 e in the median, and by about 0.3 e at most, in perchlorates, where our DFT code's match a calculation with all the electrons."}, "notes": ["Sites are numbered by element in the order of the structure's list, and are given only where an element's atoms differ by 0.05 e or more.", "A Bader charge is not an oxidation state: in a salt it's usually smaller, and in an alloy it also counts how the atoms share the space.", "Our own script averages the atoms' charges, and gives any maximum of the density on a bond between two like atoms of a non-metal or metalloid to those atoms.", "The values leave out spin–orbit coupling.", "The remaining notes are on the crystal's structure and ground state.", "The gap of a halide in r²SCAN is typically 25 to 35% too narrow, by our tests."], "caution": "The crystal's structure or ground state is in some doubt; see the notes after the results.", "structure": {"cell": {"a": 4.787, "b": 5.369, "c": 5.934, "alpha": 86.16, "beta": 64.89, "gamma": 81.86}, "sites": [["K", "1a", 0, 0, 0], ["Pb", "1a", 0.6523, 0.5582, 0.6028], ["H", "1a", 0.3638, 0.4888, 0.2945], ["F", "1a", 0.0984, 0.6043, 0.315], ["F", "1a", 0.2034, 0.4771, 0.8009], ["F", "1a", 0.5086, 0.879, 0.4608], ["F", "1a", 0.5737, 0.3972, 0.2845], ["F", "1a", 0.6096, 0.7608, 0.8988], ["F", "1a", 0.8374, 0.2066, 0.642]], "relaxed_in": "r²SCAN", "starting_structure": "a calculated one from the Alexandria database"}, "values": {"mean_charges_e": {"K": 0.93, "Pb": 2.48, "H": 0.75, "F": -0.69}, "charges_of_unlike_sites_e": {"F1": -0.71, "F2": -0.7, "F3": -0.66, "F4": -0.75, "F5": -0.69, "F6": -0.65}, "mean_basin_volumes_Å3": {"K": 20.2, "Pb": 13.4, "H": 0.8, "F": 16.3}}, "ground_state": {"method": "r²SCAN", "program": "our DFT code", "energy_above_hull_meV_per_atom": 47, "magnetic_order": "none"}, "notes_on_the_results": {"notes": ["The basins leave out 3% of the cell, where the density is under 0.001 electrons per bohr³.", "The remaining notes are on the crystal's structure and ground state.", "Started from a learned potential's guess instead, DFT relaxes the crystal into another form, with space group P1 and 15.21 Å³ per atom, which is 25 meV per atom lower, and which the energy above the hull doesn't count."]}, "run_times": {"this_property": ["Our DFT code, r²SCAN single point with Bader charges (9 atoms, 324 k-points): 63 s on 16 vCPUs (Intel Xeon)."]}}